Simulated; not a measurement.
{"formula": "MgTi4Te8", "space_group": "R-3m", "property": "electric field gradients and quadrupole couplings", "method": {"name": "r²SCAN+rVV10", "program": "dft", "known_error": "In our tests on 74 crystals, none a known magnet or with a U, 83 quadrupole couplings lay typically 10% from the measured ones, but small ones can be far off, and in four salts with nearly degenerate d orbitals Fe's Mössbauer splittings were mostly 1.6 to 3 times too large."}, "notes": ["The gradients are for atoms at rest. Vzz is the tensor's principal value of largest size. A coupling is the size of eQVzz/h, for the isotope's tabulated quadrupole moment Q (Stone, IAEA, INDC(NDS)-0833, 2021). A site's number counts its element's sites in the structure's order.", "Spin–orbit coupling is left out, which can move the gradients at and beside Te. In our tests it moved some heavy elements' by next to nothing, and Bi's in Bi₂Se₃ by over half.", "The gradients are those of the magnetic state, whose order, uneven filling of the orbitals or slight distortion can give a site a gradient or an asymmetry that the structure's symmetry forbids. Where it makes a site's atoms differ, the largest is given. An NQR line leaves out the hyperfine field of that order, which would split it.", "The remaining notes are on the crystal's structure and ground state.", "r²SCAN+rVV10 can give a metal moments that are too large, or that the real one lacks, and can choose the wrong order."], "caution": "Some of these results are doubtful; see the notes after them.", "values": {"sites": {"Mg": {"Vzz_1e21_V_per_m2": 0.06, "asymmetry": 0.0, "isotope": "25Mg", "quadrupole_coupling_size_MHz": 0.287, "highest_NQR_line_MHz": 0.086}, "Ti1": {"Vzz_1e21_V_per_m2": -2.01, "asymmetry": 0.0, "Vzz_axis": "along c", "isotope": "49Ti", "quadrupole_coupling_size_MHz": 12.0, "highest_NQR_line_MHz": 2.58}, "Ti2": {"Vzz_1e21_V_per_m2": -2.86, "asymmetry": 0.08, "Vzz_axis": "at 47° to its shortest bond (to Te)", "isotope": "49Ti", "quadrupole_coupling_size_MHz": 17.1, "highest_NQR_line_MHz": 3.66}, "Te1": {"Vzz_1e21_V_per_m2": -11.0, "asymmetry": 0.0}, "Te2": {"Vzz_1e21_V_per_m2": -5.85, "asymmetry": 0.26}}}, "structure": {"cell": {"a": 7.68, "c": 21.069}, "sites": [["Mg", "3a", 0, 0, 0], ["Ti", "3b", 0, 0, 0.5], ["Ti", "9d", 0.5, 0, 0.5], ["Te", "6c", 0, 0, 0.2466], ["Te", "18h", 0.1653, 0.8347, 0.5802]], "relaxed_in": "r²SCAN+rVV10", "starting_structure": "a calculated one from the Alexandria database"}, "ground_state": {"method": "r²SCAN+rVV10", "program": "dft", "energy_above_hull_meV_per_atom": 48, "magnetic_order": "ferromagnetic", "kind_of_order_is_decided_in_this_method": false}, "notes_on_the_results": {"notes": ["At Mg, Te1 and Te2, a coarser mesh of k-points may change the gradient by up to a quarter, or by 0.04 × 10²¹ V/m² where it is small.", "The remaining notes are on the crystal's structure and ground state.", "The magnetic order is undecided, since the lowest states are too close to rank with confidence."]}, "run_times": {"this_property": ["r²SCAN+rVV10 single point with electric field gradients, 2 runs (13 atoms, spin-polarised): 54 s (320 k-points) and 70 s (675 k-points) on 16 vCPUs."]}}